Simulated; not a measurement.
{"formula": "C17H14BFN2O2", "space_group": "P2_1", "property": "Bader charges", "method": {"name": "r²SCAN+rVV10, with Bader's analysis of the density", "program": "our DFT code", "known_error": "In our tests on over 100 crystals, our DFT code's and VASP's mean charges of an element differed by 0.01 e in the median, and by about 0.3 e at most, in perchlorates, where our DFT code's match a calculation with all the electrons."}, "notes": ["Sites are numbered by element in the order of the structure's list, and are given only where an element's atoms differ by 0.05 e or more.", "A Bader charge is not an oxidation state: in a salt it's usually smaller, and in an alloy it also counts how the atoms share the space.", "Our own script averages the atoms' charges, and gives any maximum of the density on a bond between two like atoms of a non-metal or metalloid to those atoms.", "The remaining notes are on the crystal's structure and ground state.", "In a crystal of molecules, the gap in r²SCAN+rVV10 was typically 35 to 45% narrower than by G₀W₀ in our tests."], "values": {"mean_charges_e": {"C": 0.12, "H": 0.13, "B": 2.35, "O": -1.34, "N": -1.34, "F": -0.85}, "charges_of_unlike_sites_e": {"C1": -0.07, "C2": -0.07, "C3": -0.08, "C4": 0.42, "C5": -0.04, "C6": -0.06, "C7": -0.04, "C8": -0.6, "C9": 0.41, "C10": -0.08, "C11": 0.69, "C12": 0.43, "C13": -0.05, "C14": 0.03, "C15": 0.71, "C16": -0.06, "C17": 0.42, "H1": 0.05, "H2": 0.13, "H3": 0.05, "H4": 0.04, "H5": 0.07, "H6": 0.49, "H7": 0.05, "H8": 0.08, "H9": 0.11, "H10": 0.07, "H11": 0.08, "H12": 0.07, "H13": 0.53, "H14": 0.07}, "mean_basin_volumes_Å3": {"C": 11.0, "H": 6.2, "B": 1.4, "O": 13.7, "N": 13.2, "F": 15.5}}, "structure": {"cell": {"a": 11.593, "b": 5.583, "c": 12.158, "beta": 116.86}, "sites": [["C", "2a", -0.0013, 0, 0.3461], ["C", "2a", 0.0386, 0.7879, 0.413], ["C", "2a", 0.0886, 0.1452, 0.3318], ["C", "2a", 0.0942, 0.996, 0.0509], ["C", "2a", 0.1303, 0.9647, 0.9571], ["C", "2a", 0.1687, 0.7232, 0.4655], ["C", "2a", 0.2113, 0.7631, 0.9874], ["C", "2a", 0.2195, 0.0822, 0.382], ["C", "2a", 0.2218, 0.6741, 0.0989], ["C", "2a", 0.2579, 0.8683, 0.4497], ["C", "2a", 0.2883, 0.4745, 0.1746], ["C", "2a", 0.3321, 0.1878, 0.7255], ["C", "2a", 0.3416, 0.2837, 0.8349], ["C", "2a", 0.3828, 0.344, 0.1606], ["C", "2a", 0.4342, 0.1418, 0.2335], ["C", "2a", 0.4299, 0.4745, 0.8677], ["C", "2a", 0.4729, 0.4889, 0.7777], ["H", "2a", 0.0307, 0.1736, 0.5753], ["H", "2a", 0.0366, 0.1324, 0.0653], ["H", "2a", 0.0563, 0.309, 0.2786], ["H", "2a", 0.1025, 0.5514, 0.6946], ["H", "2a", 0.0999, 0.0767, 0.8764], ["H", "2a", 0.1461, 0.8047, 0.2157], ["H", "2a", 0.2, 0.5567, 0.5166], ["H", "2a", 0.2553, 0.6866, 0.934], ["H", "2a", 0.2746, 0.0416, 0.6694], ["H", "2a", 0.2906, 0.2203, 0.8847], ["H", "2a", 0.358, 0.8108, 0.4872], ["H", "2a", 0.4156, 0.398, 0.0943], ["H", "2a", 0.4217, 0.291, 0.6142], ["H", "2a", 0.463, 0.5872, 0.9485], ["B", "2a", 0.321, 0.2373, 0.3563], ["O", "2a", 0.252, 0.4204, 0.2592], ["O", "2a", 0.3982, 0.0762, 0.3166], ["N", "2a", 0.148, 0.8183, 0.1335], ["N", "2a", 0.4121, 0.3114, 0.693], ["F", "2a", 0.4114, 0.3603, 0.4615]], "relaxed_in": "r²SCAN+rVV10", "starting_structure": "a measured one from the Crystallography Open Database"}, "ground_state": {"method": "r²SCAN+rVV10", "program": "our DFT code", "energy_above_hull_meV_per_atom": 223, "magnetic_order": "none"}, "notes_on_the_results": {"notes": ["The basins leave out 2% of the cell, where the density is under 0.001 electrons per bohr³."]}, "run_times": {"this_property": ["Our DFT code, r²SCAN+rVV10 single point with Bader charges (74 atoms, 60 k-points): 77 s on 16 vCPUs (Intel Xeon)."]}}